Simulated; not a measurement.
{"formula": "Ce3Tl5", "space_group": "Cmcm", "property": "surface energy and work function", "of": {"face": "(1 1 0)", "termination": "half a plane of Tl, with Ce at 0.79 Å beneath it as cut"}, "method": {"name": "r²SCAN on a slab", "program": "dft", "known_error": "In our r²SCAN tests on four faces of Fe and Ni, work functions were 0.25 to 1.0 eV too low, and Fe's mean surface energy matched measurement; other magnets' are untested."}, "notes": ["The slab was started in the crystal's magnetic order, and no other was tried at the face.", "Its f electrons can settle in other orbitals than the crystal's, which isn't checked directly. In our tests that moved a metal's surface energy by about 0.1 J/m², and made an oxide's far too high.", "The surface stress is rough: in our test on one face of a metal, it went from 0.8 to 1.9 N/m with the mesh and the thickness.", "The moments are sizes, for each element's outermost atoms, however deep those lie. Each is within a sphere whose radius is about 0.4 of its atom's shortest bond, so a change in that bond at the face changes the value by that alone.", "The cut leaves half of one plane on each side, and a face that ends in a whole plane can have very different values.", "The cut breaks 19.6 Ce–Tl (3.46 to 3.62 Å) and 11.2 Tl–Tl (3.13 to 3.47 Å) bonds per nm², for the two new faces together.", "The slab is bare and stoichiometric. A learned potential (PET-OMat) chose its cut and starting positions, from which r²SCAN relaxed it, with its middle held. A reconstruction may have been missed, and no other thickness was tried.", "The values leave out spin–orbit coupling.", "The remaining notes are on the crystal's structure and ground state.", "r²SCAN leaves the 4f electron of trivalent Ce at the Fermi level, which can make an insulator a metal. A partly filled 4f shell has several states in r²SCAN, and a calculation can end in one that is up to 0.1 eV per atom above the lowest.", "r²SCAN can give a metal moments that are too large, or that the real one lacks, and can choose the wrong order."], "caution": "Some of these results are doubtful; see the notes after them.", "values": {"surface_energy_J_per_m2": 0.82, "work_function_eV": 3.6, "tensile_surface_stress_averaged_over_directions_N_per_m": 0.6, "outer_atoms_move_out_from_slab_middle_A": {"Tl": -0.24}, "moment_within_spheres_of_topmost_atoms_μB": {"Ce": 1.21}, "their_moment_within_spheres_in_the_crystal_μB": {"Ce": 1.07}}, "structure": {"cell": {"a": 10.436, "b": 8.433, "c": 10.64}, "sites": [["Ce", "4c", 0, 0.1224, 0.25], ["Ce", "8e", 0.2957, 0, 0], ["Tl", "4c", 0, 0.5055, 0.25], ["Tl", "8f", 0, 0.1973, 0.5464], ["Tl", "8g", 0.2159, 0.7864, 0.25]], "relaxed_in": "r²SCAN", "starting_structure": "a calculated one from the Open Quantum Materials Database", "slab": {"atoms": 32, "thickness_A": 13.1, "surface_cell": {"a": 6.71, "b": 10.64, "gamma": 90.0}}}, "ground_state": {"method": "r²SCAN", "program": "dft", "energy_above_hull_meV_per_atom": 0, "magnetic_order": "antiferromagnetic", "kind_of_order_is_decided_in_this_method": false}, "notes_on_the_results": {"notes": ["Those differ slightly, which adds to the error of any difference between the runs, and can by itself fail a check.", "Another cut of this face gives 0.89 J/m², as the mean of its two sides.", "The remaining notes are on the crystal's structure and ground state.", "The magnetic order is undecided, since the lowest states are too close to rank with confidence."]}, "run_times": {"this_property": ["The learned potential PET-OMat, first guess at the structure, which DFT may not use (16 atoms): 8 s on 4 vCPUs (AMD EPYC).", "The learned potential PET-OMat, screening and relaxations of candidate slabs, 3 runs (at most 96 atoms): from 2.0 min (1 face) to 15 min (13 faces) on 16 vCPUs (AMD EPYC), summing to 20 min.", "r²SCAN relaxation in a fixed cell, 6 runs (spin-polarised, cell with vacuum): from 4.5 min (16 atoms, 36 k-points, 7 steps) to 15 min (16 atoms, 36 k-points, 11 steps) on 16 vCPUs, summing to 65 min.", "r²SCAN single point, 8 runs (spin-polarised): from 6.0 min (16 atoms, 81 k-points, cell with vacuum) to 19 min (16 atoms, 540 k-points) on 16 vCPUs, summing to 97 min.", "r²SCAN single point, with its SCF unconverged (16 atoms, 567 k-points, spin-polarised): 26 min on 16 vCPUs (AMD EPYC).", "r²SCAN single point (16 atoms, 567 k-points, spin-polarised): 42 min on 32 vCPUs (AMD EPYC).", "Together these used 78 vCPU-hours.", "These runs were for 6 cuts of its faces together."]}}